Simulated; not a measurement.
{"formula": "C14H22N2NiO4S4", "space_group": "P-1", "property": "effective masses", "method": {"name": "r²SCAN+rVV10 without spin–orbit coupling or phonons, as the bare bands' conductivity masses, averaged over each edge's carriers at 300 K", "program": "The DFT code and BoltzTraP2 26.3.1"}, "notes": ["A carrier's mass is the harmonic mean over directions.", "The distance to the next band is the least at one k-point, among the states within 0.1 eV of the edge.", "A density-of-states mass gives the effective density of states at 300 K, and can lie under the conductivity mass where a band isn't parabolic.", "Coordinates of k are in the reciprocal axes of the conventional cell."], "caution": "Some of these results are doubtful; see the notes after them.", "structure": {"cell": {"a": 7.489, "b": 7.804, "c": 8.447, "alpha": 100.5, "beta": 97.98, "gamma": 104.64}, "sites": [["N", "2i", 0.3139, 0.2949, 0.7673], ["H", "2i", 0.0902, 0.0652, 0.7552], ["H", "2i", 0.1015, 0.1431, 0.5708], ["H", "2i", 0.1968, 0.8574, 0.5526], ["H", "2i", 0.2355, 0.3806, 0.8077], ["H", "2i", 0.3386, 0.3929, 0.5558], ["H", "2i", 0.3435, 0.7436, 0.2917], ["H", "2i", 0.3712, 0.959, 0.7309], ["H", "2i", 0.3559, 0.0652, 0.4003], ["H", "2i", 0.3647, 0.6804, 0.4799], ["H", "2i", 0.4005, 0.2829, 0.8688], ["H", "2i", 0.4794, 0.4879, 0.2707], ["Ni", "1a", 0, 0, 0], ["C", "2i", 0.0533, 0.6222, 0.8545], ["C", "2i", 0.1845, 0.1158, 0.6754], ["C", "2i", 0.2454, 0.7312, 0.9623], ["C", "2i", 0.2961, 0.9864, 0.6217], ["C", "2i", 0.4367, 0.0619, 0.5182], ["C", "2i", 0.4346, 0.3782, 0.6593], ["C", "2i", 0.4462, 0.7429, 0.397], ["O", "2i", 0.0318, 0.4644, 0.7828], ["O", "2i", 0.3707, 0.6553, 0.9735], ["S", "2i", 0.1197, 0.2685, 0.1585], ["S", "2i", 0.2705, 0.9524, 0.0576]], "relaxed_in": "r²SCAN+rVV10", "starting_structure": "a measured one from the Crystallography Open Database"}, "values": {"electron_mass_mₑ": 3.9, "electron_masses_by_direction_mₑ": {"along a": 2.5, "at 14° from the normal to the ac plane": 3.1, "normal to the ab plane": 21}, "electron_density_of_states_mass_mₑ": 3.6, "effective_density_of_conduction_states_at_300_K_per_cm3": 1.7e+20, "conduction_bottom_at": "zone-boundary point k = (0.5, 0, −0.5)", "distance_to_the_next_conduction_band_eV": 0.57, "hole_mass_mₑ": 19, "hole_masses_by_direction_mₑ": {"at 26° from [101]": 11, "at 19° from [10−1]": 26, "at 12° from the normal to the ac plane": 37}, "hole_density_of_states_mass_mₑ": 9.3, "effective_density_of_valence_states_at_300_K_per_cm3": 7.1e+20, "valence_top_at": "zone-boundary point k = (0.5, −0.5, 0.5)", "distance_to_the_next_valence_band_eV": 0.09}, "ground_state": {"method": "r²SCAN+rVV10", "program": "dft", "energy_above_hull_meV_per_atom": 131, "magnetic_order": "none"}, "notes_on_the_results": {"notes": ["The gap of these bands, 1.34 eV, is well under HSE06's with spin–orbit coupling, 2.66, so their edges may be other states than the real ones, or have other shapes.", "The remaining notes are on the crystal's structure and ground state.", "In our tests on crystals of molecules, so narrow a gap in r²SCAN+rVV10 was typically 40 to 50% narrower than HSE06's."], "on_the_method": {"known_error": "We have no test on crystals of molecules or on bands as narrow as its electrons' and holes', whose masses depend strongly on the functional, and whose real carriers often hop as small polarons."}}, "run_times": {"this_property": ["r²SCAN+rVV10 single point with band energies, 4 runs (47 atoms, 3×3×3 k-mesh): from 9 s (bands at 71 k-points) to 45 s (bands at 320 k-points) on 16 vCPUs, summing to 1.7 min.", "BoltzTraP2, band interpolation and Boltzmann transport (47 atoms, 4 bands, 240 irreducible k-points): 4 s on 4 vCPUs (AMD EPYC).", "Together these used 27 vCPU-minutes."]}}